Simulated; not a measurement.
{"series": "Core levels after adsorption of Co(CO)3(NO) on the metals, nitrides and oxides that meet in selective deposition", "what_changes": "the surface", "about": "These values are gathered from the members' own records, and the series may have further members that aren't given here. A pair of members is compared in the methods that have both. The methods disagree on it if two put it in opposite orders, each by more than any stated margin, and it's otherwise too close to tell if one is within that margin. Signs are counted likewise. A percentage is null where the mean size is within the margin. Agreement between methods doesn't show that they're right.", "quantities": [{"quantity": "Co 2p3/2 binding energy from the Fermi level, in eV", "methods_and_checks": ["Plane-wave PAW DFT in VASP 6.6.1, as the difference of total energies with and without a core hole, corrected on a surface for the hole's periodic images. Each functional takes the same structure, which r²SCAN+rVV10 in our DFT code relaxed, mostly from a learned potential's proposal. Each element's binding energies are tied to one measured line, so the functionals' agreement on their size shows little, and it's their changes between members that test them. The runs have a frozen core, and on our test molecules r²SCAN's 2p shifts of Al, Si, P and S were on average 6 to 7% larger than all-electron PySCF's, by up to 0.6 eV, and some metals' were off by as large a share or more. A small shift whose initial- and final-state parts nearly cancel can be off by a larger one. A member with unlike atoms of an element gives the sort that its note names. Unless the quantity names an element, that atom can be of another element from one member to the next, as the one that binds comes first. Outside metals each face has its own zero, its vacuum level, so a change of binding energy between faces includes that of their potentials, and spectra wouldn't show it as it stands. Members can differ in their site and coverage, and their own records have the known errors."], "members": [{"member": "bare Cu(111)", "note": "2p3/2 of Co in Co(CO)3(NO), bonded to 3 C and N, and to 3 Cu of the surface; its sort is unchecked against measurements", "r²SCAN": 779.6, "RPBE": 779.63, "PBEsol": 779.63}, {"member": "bare Ru(0001)", "note": "2p3/2 of Co in Co(CO)3(NO), bonded to 3 C and N, and to 2 Ru of the surface; its own record has a doubt; its sort is unchecked against measurements", "r²SCAN": 779.16, "RPBE": 779.21, "PBEsol": 779.22}, {"member": "Ru(0001), with a quarter layer of O in hcp hollows (2×2)", "note": "2p3/2 of Co in Co(CO)3(NO), bonded to N and 3 C, and to 3 Ru of the surface; its sort is unchecked against measurements", "r²SCAN": 779.85, "RPBE": 779.86, "PBEsol": 779.87}, {"member": "bare Mo(110)", "note": "2p3/2 of Co in Co(CO)3(NO), bonded to 3 C and N, and to 3 Mo of the surface; its sort is unchecked against measurements", "r²SCAN": 779.21, "RPBE": 779.26, "PBEsol": 779.27}], "agreement": {"margin": 0.1, "all methods": {"on_each_member's_sign": {"agree": 4, "disagree": 0}, "on_each_pair's_order": {"agree": 5, "disagree": 0, "too_close_to_tell": 1}}, "RPBE against r²SCAN": {"on_each_member's_sign": {"agree": 4, "disagree": 0}, "on_each_pair's_order": {"agree": 5, "disagree": 0, "too_close_to_tell": 1}, "mean_difference": 0.035, "mean_absolute_difference_as_percent_of_the_mean_size": 0.0, "mean_absolute_difference_in_changes_between_members_as_percent_of_their_mean_size": 5.7}, "PBEsol against r²SCAN": {"on_each_member's_sign": {"agree": 4, "disagree": 0}, "on_each_pair's_order": {"agree": 5, "disagree": 0, "too_close_to_tell": 1}, "mean_difference": 0.0425, "mean_absolute_difference_as_percent_of_the_mean_size": 0.0, "mean_absolute_difference_in_changes_between_members_as_percent_of_their_mean_size": 6.1}}}, {"quantity": "shift from free Co(CO)3(NO)'s Co bonded to N and 3 C, in eV", "methods_and_checks": ["Plane-wave PAW DFT in VASP 6.6.1, as the difference of total energies with and without a core hole, corrected on a surface for the hole's periodic images. Each functional takes the same structure, which r²SCAN+rVV10 in our DFT code relaxed, mostly from a learned potential's proposal. Each element's binding energies are tied to one measured line, so the functionals' agreement on their size shows little, and it's their changes between members that test them. The runs have a frozen core, and on our test molecules r²SCAN's 2p shifts of Al, Si, P and S were on average 6 to 7% larger than all-electron PySCF's, by up to 0.6 eV, and some metals' were off by as large a share or more. A small shift whose initial- and final-state parts nearly cancel can be off by a larger one. A member with unlike atoms of an element gives the sort that its note names. Unless the quantity names an element, that atom can be of another element from one member to the next, as the one that binds comes first. Outside metals each face has its own zero, its vacuum level, so a change of binding energy between faces includes that of their potentials, and spectra wouldn't show it as it stands. Members can differ in their site and coverage, and their own records have the known errors."], "members": [{"member": "bare Cu(111)", "note": "2p3/2 of Co in Co(CO)3(NO), bonded to 3 C and N, and to 3 Cu of the surface; counted from free Co(CO)3(NO)'s Co bonded to N and 3 C; its sort is unchecked against measurements", "r²SCAN": -3.31, "RPBE": -3.34, "PBEsol": -3.14}, {"member": "bare Ru(0001)", "note": "2p3/2 of Co in Co(CO)3(NO), bonded to 3 C and N, and to 2 Ru of the surface; counted from free Co(CO)3(NO)'s Co bonded to N and 3 C; its own record has a doubt; its sort is unchecked against measurements", "r²SCAN": -3.55, "RPBE": -3.5, "PBEsol": -3.29}, {"member": "Ru(0001), with a quarter layer of O in hcp hollows (2×2)", "note": "2p3/2 of Co in Co(CO)3(NO), bonded to N and 3 C, and to 3 Ru of the surface; counted from free Co(CO)3(NO)'s Co bonded to N and 3 C; its sort is unchecked against measurements", "r²SCAN": -2.71, "RPBE": -2.69, "PBEsol": -2.52}, {"member": "bare Mo(110)", "note": "2p3/2 of Co in Co(CO)3(NO), bonded to 3 C and N, and to 3 Mo of the surface; counted from free Co(CO)3(NO)'s Co bonded to N and 3 C; its sort is unchecked against measurements", "r²SCAN": -3.92, "RPBE": -3.87, "PBEsol": -3.68}, {"member": "hydroxylated monoclinic HfO₂(-111), with 2.3 terminal OH and 2.3 bridging OH per nm²", "note": "2p3/2 of Co in Co(CO)3(NO), bonded to N and 3 C; counted from free Co(CO)3(NO)'s Co bonded to N and 3 C; its sort is unchecked against measurements", "r²SCAN": -1.69, "HSE06": -1.49, "PBEsol": -1.82}], "agreement": {"margin": 0.1, "all methods": {"on_each_member's_sign": {"agree": 5, "disagree": 0}, "on_each_pair's_order": {"agree": 10, "disagree": 0}}, "PBEsol against r²SCAN": {"on_each_member's_sign": {"agree": 5, "disagree": 0}, "on_each_pair's_order": {"agree": 10, "disagree": 0}, "mean_difference": 0.146, "mean_absolute_difference_as_percent_of_the_mean_size": 6.5, "mean_absolute_difference_in_changes_between_members_as_percent_of_their_mean_size": 16.0}, "RPBE against r²SCAN": {"on_each_member's_sign": {"agree": 4, "disagree": 0}, "on_each_pair's_order": {"agree": 6, "disagree": 0}, "mean_difference": 0.0225, "mean_absolute_difference_as_percent_of_the_mean_size": 1.1, "mean_absolute_difference_in_changes_between_members_as_percent_of_their_mean_size": 7.0}}}, {"quantity": "O 1s binding energy from the Fermi level, in eV", "methods_and_checks": ["Plane-wave PAW DFT in VASP 6.6.1, as the difference of total energies with and without a core hole, corrected on a surface for the hole's periodic images. Each functional takes the same structure, which r²SCAN+rVV10 in our DFT code relaxed, mostly from a learned potential's proposal. Each element's binding energies are tied to one measured line, so the functionals' agreement on their size shows little, and it's their changes between members that test them. The runs have a frozen core, and on our test molecules r²SCAN's 2p shifts of Al, Si, P and S were on average 6 to 7% larger than all-electron PySCF's, by up to 0.6 eV, and some metals' were off by as large a share or more. A small shift whose initial- and final-state parts nearly cancel can be off by a larger one. A member with unlike atoms of an element gives the sort that its note names. Unless the quantity names an element, that atom can be of another element from one member to the next, as the one that binds comes first. Outside metals each face has its own zero, its vacuum level, so a change of binding energy between faces includes that of their potentials, and spectra wouldn't show it as it stands. Members can differ in their site and coverage, and their own records have the known errors."], "members": [{"member": "bare Cu(111)", "note": "1s of O in Co(CO)3(NO), bonded to N, and to Cu of the surface; its sort is unchecked against measurements", "r²SCAN": 530.29, "RPBE": 530.38, "PBEsol": 530.55}, {"member": "bare Ru(0001)", "note": "1s of O in Co(CO)3(NO), bonded to N, and to Ru of the surface; its own record has a doubt; its sort is unchecked against measurements", "r²SCAN": 530.56, "RPBE": 530.65, "PBEsol": 530.81}, {"member": "Ru(0001), with a quarter layer of O in hcp hollows (2×2)", "note": "1s of O in Co(CO)3(NO), bonded to C, and to Ru of the surface; its sort is unchecked against measurements", "r²SCAN": 530.97, "RPBE": 530.99, "PBEsol": 531.13}, {"member": "bare Mo(110)", "note": "1s of O in Co(CO)3(NO), bonded to C, and to 2 Mo of the surface; its sort is unchecked against measurements", "r²SCAN": 531.32, "RPBE": 531.36, "PBEsol": 531.54}]}, {"quantity": "shift from free Co(CO)3(NO)'s O bonded to N, in eV", "methods_and_checks": ["Plane-wave PAW DFT in VASP 6.6.1, as the difference of total energies with and without a core hole, corrected on a surface for the hole's periodic images. Each functional takes the same structure, which r²SCAN+rVV10 in our DFT code relaxed, mostly from a learned potential's proposal. Each element's binding energies are tied to one measured line, so the functionals' agreement on their size shows little, and it's their changes between members that test them. The runs have a frozen core, and on our test molecules r²SCAN's 2p shifts of Al, Si, P and S were on average 6 to 7% larger than all-electron PySCF's, by up to 0.6 eV, and some metals' were off by as large a share or more. A small shift whose initial- and final-state parts nearly cancel can be off by a larger one. A member with unlike atoms of an element gives the sort that its note names. Unless the quantity names an element, that atom can be of another element from one member to the next, as the one that binds comes first. Outside metals each face has its own zero, its vacuum level, so a change of binding energy between faces includes that of their potentials, and spectra wouldn't show it as it stands. Members can differ in their site and coverage, and their own records have the known errors."], "members": [{"member": "bare Cu(111)", "note": "1s of O in Co(CO)3(NO), bonded to N, and to Cu of the surface; counted from free Co(CO)3(NO)'s O bonded to N; its sort is unchecked against measurements", "r²SCAN": -5.11, "RPBE": -5.13, "PBEsol": -4.92}, {"member": "bare Ru(0001)", "note": "1s of O in Co(CO)3(NO), bonded to N, and to Ru of the surface; counted from free Co(CO)3(NO)'s O bonded to N; its own record has a doubt; its sort is unchecked against measurements", "r²SCAN": -4.65, "RPBE": -4.61, "PBEsol": -4.41}, {"member": "Ru(0001), with a quarter layer of O in hcp hollows (2×2)", "note": "1s of O in Co(CO)3(NO), bonded to N; counted from free Co(CO)3(NO)'s O bonded to N; its sort is unchecked against measurements", "r²SCAN": -2.46, "RPBE": -2.51, "PBEsol": -2.37}, {"member": "bare Mo(110)", "note": "1s of O in Co(CO)3(NO), bonded to N, and to Mo of the surface; counted from free Co(CO)3(NO)'s O bonded to N; its sort is unchecked against measurements", "r²SCAN": -5.1, "RPBE": -5.07, "PBEsol": -4.89}, {"member": "hydroxylated monoclinic HfO₂(-111), with 2.3 terminal OH and 2.3 bridging OH per nm²", "note": "1s of O in Co(CO)3(NO), bonded to N, and to Hf of the surface; counted from free Co(CO)3(NO)'s O bonded to N; its sort is unchecked against measurements", "r²SCAN": -2.37, "HSE06": -2.34, "PBEsol": -2.41}], "agreement": {"margin": 0.1, "all methods": {"on_each_member's_sign": {"agree": 5, "disagree": 0}, "on_each_pair's_order": {"agree": 8, "disagree": 0, "too_close_to_tell": 2}}, "PBEsol against r²SCAN": {"on_each_member's_sign": {"agree": 5, "disagree": 0}, "on_each_pair's_order": {"agree": 8, "disagree": 0, "too_close_to_tell": 2}, "mean_difference": 0.138, "mean_absolute_difference_as_percent_of_the_mean_size": 3.9, "mean_absolute_difference_in_changes_between_members_as_percent_of_their_mean_size": 8.4}, "RPBE against r²SCAN": {"on_each_member's_sign": {"agree": 4, "disagree": 0}, "on_each_pair's_order": {"agree": 5, "disagree": 0, "too_close_to_tell": 1}, "mean_difference": 0.0, "mean_absolute_difference_as_percent_of_the_mean_size": 0.8, "mean_absolute_difference_in_changes_between_members_as_percent_of_their_mean_size": 3.8}}}, {"quantity": "N 1s binding energy from the Fermi level, in eV", "methods_and_checks": ["Plane-wave PAW DFT in VASP 6.6.1, as the difference of total energies with and without a core hole, corrected on a surface for the hole's periodic images. Each functional takes the same structure, which r²SCAN+rVV10 in our DFT code relaxed, mostly from a learned potential's proposal. Each element's binding energies are tied to one measured line, so the functionals' agreement on their size shows little, and it's their changes between members that test them. The runs have a frozen core, and on our test molecules r²SCAN's 2p shifts of Al, Si, P and S were on average 6 to 7% larger than all-electron PySCF's, by up to 0.6 eV, and some metals' were off by as large a share or more. A small shift whose initial- and final-state parts nearly cancel can be off by a larger one. A member with unlike atoms of an element gives the sort that its note names. Unless the quantity names an element, that atom can be of another element from one member to the next, as the one that binds comes first. Outside metals each face has its own zero, its vacuum level, so a change of binding energy between faces includes that of their potentials, and spectra wouldn't show it as it stands. Members can differ in their site and coverage, and their own records have the known errors."], "members": [{"member": "bare Cu(111)", "note": "1s of N in Co(CO)3(NO), bonded to O and Co, and to 2 Cu of the surface; its sort is unchecked against measurements", "r²SCAN": 398.38, "RPBE": 398.47, "PBEsol": 398.74}, {"member": "bare Ru(0001)", "note": "1s of N in Co(CO)3(NO), bonded to O and Co, and to 2 Ru of the surface; its own record has a doubt; its sort is unchecked against measurements", "r²SCAN": 398.87, "RPBE": 398.95, "PBEsol": 399.19}, {"member": "Ru(0001), with a quarter layer of O in hcp hollows (2×2)", "note": "1s of N in Co(CO)3(NO), bonded to O and Co; its sort is unchecked against measurements", "r²SCAN": 400.37, "RPBE": 400.23, "PBEsol": 400.43}, {"member": "bare Mo(110)", "note": "1s of N in Co(CO)3(NO), bonded to O and Co, and to 3 Mo of the surface; its sort is unchecked against measurements", "r²SCAN": 398.88, "RPBE": 398.97, "PBEsol": 399.21}], "agreement": {"margin": 0.1, "all methods": {"on_each_member's_sign": {"agree": 4, "disagree": 0}, "on_each_pair's_order": {"agree": 5, "disagree": 0, "too_close_to_tell": 1}}, "RPBE against r²SCAN": {"on_each_member's_sign": {"agree": 4, "disagree": 0}, "on_each_pair's_order": {"agree": 5, "disagree": 0, "too_close_to_tell": 1}, "mean_difference": 0.03, "mean_absolute_difference_as_percent_of_the_mean_size": 0.0, "mean_absolute_difference_in_changes_between_members_as_percent_of_their_mean_size": 11.7}, "PBEsol against r²SCAN": {"on_each_member's_sign": {"agree": 4, "disagree": 0}, "on_each_pair's_order": {"agree": 5, "disagree": 0, "too_close_to_tell": 1}, "mean_difference": 0.267, "mean_absolute_difference_as_percent_of_the_mean_size": 0.1, "mean_absolute_difference_in_changes_between_members_as_percent_of_their_mean_size": 15.2}}}, {"quantity": "shift from free Co(CO)3(NO)'s N bonded to O and Co, in eV", "methods_and_checks": ["Plane-wave PAW DFT in VASP 6.6.1, as the difference of total energies with and without a core hole, corrected on a surface for the hole's periodic images. Each functional takes the same structure, which r²SCAN+rVV10 in our DFT code relaxed, mostly from a learned potential's proposal. Each element's binding energies are tied to one measured line, so the functionals' agreement on their size shows little, and it's their changes between members that test them. The runs have a frozen core, and on our test molecules r²SCAN's 2p shifts of Al, Si, P and S were on average 6 to 7% larger than all-electron PySCF's, by up to 0.6 eV, and some metals' were off by as large a share or more. A small shift whose initial- and final-state parts nearly cancel can be off by a larger one. A member with unlike atoms of an element gives the sort that its note names. Unless the quantity names an element, that atom can be of another element from one member to the next, as the one that binds comes first. Outside metals each face has its own zero, its vacuum level, so a change of binding energy between faces includes that of their potentials, and spectra wouldn't show it as it stands. Members can differ in their site and coverage, and their own records have the known errors."], "members": [{"member": "bare Cu(111)", "note": "1s of N in Co(CO)3(NO), bonded to O and Co, and to 2 Cu of the surface; counted from free Co(CO)3(NO)'s N bonded to O and Co; its sort is unchecked against measurements", "r²SCAN": -5.28, "RPBE": -5.15, "PBEsol": -4.91}, {"member": "bare Ru(0001)", "note": "1s of N in Co(CO)3(NO), bonded to O and Co, and to 2 Ru of the surface; counted from free Co(CO)3(NO)'s N bonded to O and Co; its own record has a doubt; its sort is unchecked against measurements", "r²SCAN": -4.6, "RPBE": -4.42, "PBEsol": -4.21}, {"member": "Ru(0001), with a quarter layer of O in hcp hollows (2×2)", "note": "1s of N in Co(CO)3(NO), bonded to O and Co; counted from free Co(CO)3(NO)'s N bonded to O and Co; its sort is unchecked against measurements", "r²SCAN": -2.93, "RPBE": -2.99, "PBEsol": -2.84}, {"member": "bare Mo(110)", "note": "1s of N in Co(CO)3(NO), bonded to O and Co, and to 3 Mo of the surface; counted from free Co(CO)3(NO)'s N bonded to O and Co; its sort is unchecked against measurements", "r²SCAN": -5.0, "RPBE": -4.82, "PBEsol": -4.63}, {"member": "hydroxylated monoclinic HfO₂(-111), with 2.3 terminal OH and 2.3 bridging OH per nm²", "note": "1s of N in Co(CO)3(NO), bonded to O and Co; counted from free Co(CO)3(NO)'s N bonded to O and Co; its sort is unchecked against measurements", "r²SCAN": -2.91, "HSE06": -2.95, "PBEsol": -2.93}], "agreement": {"margin": 0.1, "all methods": {"on_each_member's_sign": {"agree": 5, "disagree": 0}, "on_each_pair's_order": {"agree": 9, "disagree": 0, "too_close_to_tell": 1}}, "PBEsol against r²SCAN": {"on_each_member's_sign": {"agree": 5, "disagree": 0}, "on_each_pair's_order": {"agree": 9, "disagree": 0, "too_close_to_tell": 1}, "mean_difference": 0.24, "mean_absolute_difference_as_percent_of_the_mean_size": 6.0, "mean_absolute_difference_in_changes_between_members_as_percent_of_their_mean_size": 16.2}, "RPBE against r²SCAN": {"on_each_member's_sign": {"agree": 4, "disagree": 0}, "on_each_pair's_order": {"agree": 6, "disagree": 0}, "mean_difference": 0.107, "mean_absolute_difference_as_percent_of_the_mean_size": 3.1, "mean_absolute_difference_in_changes_between_members_as_percent_of_their_mean_size": 10.3}}}, {"quantity": "C 1s binding energy from the Fermi level, in eV", "methods_and_checks": ["Plane-wave PAW DFT in VASP 6.6.1, as the difference of total energies with and without a core hole, corrected on a surface for the hole's periodic images. Each functional takes the same structure, which r²SCAN+rVV10 in our DFT code relaxed, mostly from a learned potential's proposal. Each element's binding energies are tied to one measured line, so the functionals' agreement on their size shows little, and it's their changes between members that test them. The runs have a frozen core, and on our test molecules r²SCAN's 2p shifts of Al, Si, P and S were on average 6 to 7% larger than all-electron PySCF's, by up to 0.6 eV, and some metals' were off by as large a share or more. A small shift whose initial- and final-state parts nearly cancel can be off by a larger one. A member with unlike atoms of an element gives the sort that its note names. Unless the quantity names an element, that atom can be of another element from one member to the next, as the one that binds comes first. Outside metals each face has its own zero, its vacuum level, so a change of binding energy between faces includes that of their potentials, and spectra wouldn't show it as it stands. Members can differ in their site and coverage, and their own records have the known errors."], "members": [{"member": "bare Cu(111)", "note": "1s of C in Co(CO)3(NO), bonded to O and Co, and to Cu of the surface; its sort is unchecked against measurements", "r²SCAN": 286.11, "RPBE": 285.95, "PBEsol": 286.16}, {"member": "bare Ru(0001)", "note": "1s of C in Co(CO)3(NO), bonded to O and Co, and to 3 Ru of the surface; its own record has a doubt; its sort is unchecked against measurements", "r²SCAN": 285.45, "RPBE": 285.43, "PBEsol": 285.64}, {"member": "Ru(0001), with a quarter layer of O in hcp hollows (2×2)", "note": "1s of C in Co(CO)3(NO), bonded to O and Co, and to 3 Ru of the surface; its sort is unchecked against measurements", "r²SCAN": 285.41, "RPBE": 285.4, "PBEsol": 285.61}, {"member": "bare Mo(110)", "note": "1s of C in Co(CO)3(NO), bonded to O and Co, and to 3 Mo of the surface; its sort is unchecked against measurements", "r²SCAN": 284.72, "RPBE": 284.78, "PBEsol": 284.99}], "agreement": {"margin": 0.1, "all methods": {"on_each_member's_sign": {"agree": 4, "disagree": 0}, "on_each_pair's_order": {"agree": 5, "disagree": 0, "too_close_to_tell": 1}}, "RPBE against r²SCAN": {"on_each_member's_sign": {"agree": 4, "disagree": 0}, "on_each_pair's_order": {"agree": 5, "disagree": 0, "too_close_to_tell": 1}, "mean_difference": -0.0325, "mean_absolute_difference_as_percent_of_the_mean_size": 0.0, "mean_absolute_difference_in_changes_between_members_as_percent_of_their_mean_size": 15.9}, "PBEsol against r²SCAN": {"on_each_member's_sign": {"agree": 4, "disagree": 0}, "on_each_pair's_order": {"agree": 5, "disagree": 0, "too_close_to_tell": 1}, "mean_difference": 0.177, "mean_absolute_difference_as_percent_of_the_mean_size": 0.1, "mean_absolute_difference_in_changes_between_members_as_percent_of_their_mean_size": 15.9}}}, {"quantity": "shift from free Co(CO)3(NO)'s C bonded to O and Co, in eV", "methods_and_checks": ["Plane-wave PAW DFT in VASP 6.6.1, as the difference of total energies with and without a core hole, corrected on a surface for the hole's periodic images. Each functional takes the same structure, which r²SCAN+rVV10 in our DFT code relaxed, mostly from a learned potential's proposal. Each element's binding energies are tied to one measured line, so the functionals' agreement on their size shows little, and it's their changes between members that test them. The runs have a frozen core, and on our test molecules r²SCAN's 2p shifts of Al, Si, P and S were on average 6 to 7% larger than all-electron PySCF's, by up to 0.6 eV, and some metals' were off by as large a share or more. A small shift whose initial- and final-state parts nearly cancel can be off by a larger one. A member with unlike atoms of an element gives the sort that its note names. Unless the quantity names an element, that atom can be of another element from one member to the next, as the one that binds comes first. Outside metals each face has its own zero, its vacuum level, so a change of binding energy between faces includes that of their potentials, and spectra wouldn't show it as it stands. Members can differ in their site and coverage, and their own records have the known errors."], "members": [{"member": "bare Cu(111)", "note": "1s of C in Co(CO)3(NO), bonded to O and Co, and to Cu of the surface; counted from free Co(CO)3(NO)'s C bonded to O and Co; its sort is unchecked against measurements", "r²SCAN": -2.91, "RPBE": -2.95, "PBEsol": -2.77}, {"member": "bare Ru(0001)", "note": "1s of C in Co(CO)3(NO), bonded to O and Co, and to 3 Ru of the surface; counted from free Co(CO)3(NO)'s C bonded to O and Co; its own record has a doubt; its sort is unchecked against measurements", "r²SCAN": -3.38, "RPBE": -3.22, "PBEsol": -3.04}, {"member": "Ru(0001), with a quarter layer of O in hcp hollows (2×2)", "note": "1s of C in Co(CO)3(NO), bonded to O and Co, and to 3 Ru of the surface; counted from free Co(CO)3(NO)'s C bonded to O and Co; its sort is unchecked against measurements", "r²SCAN": -3.25, "RPBE": -3.09, "PBEsol": -2.94}, {"member": "bare Mo(110)", "note": "1s of C in Co(CO)3(NO), bonded to O and Co, and to 3 Mo of the surface; counted from free Co(CO)3(NO)'s C bonded to O and Co; its sort is unchecked against measurements", "r²SCAN": -4.52, "RPBE": -4.29, "PBEsol": -4.12}, {"member": "hydroxylated monoclinic HfO₂(-111), with 2.3 terminal OH and 2.3 bridging OH per nm²", "note": "1s of C in Co(CO)3(NO), bonded to O and Co, and to O of the surface; counted from free Co(CO)3(NO)'s C bonded to O and Co; its own record has a doubt; its sort is unchecked against measurements. Its energy was slow to settle, probably as electrons drifted into a level that the hole pulls down, so every functional's value may include some or all of that transfer.", "r²SCAN": -1.46, "HSE06": -1.53, "PBEsol": -1.48}], "agreement": {"margin": 0.1, "all methods": {"on_each_member's_sign": {"agree": 5, "disagree": 0}, "on_each_pair's_order": {"agree": 9, "disagree": 0, "too_close_to_tell": 1}}, "PBEsol against r²SCAN": {"on_each_member's_sign": {"agree": 5, "disagree": 0}, "on_each_pair's_order": {"agree": 9, "disagree": 0, "too_close_to_tell": 1}, "mean_difference": 0.234, "mean_absolute_difference_as_percent_of_the_mean_size": 7.8, "mean_absolute_difference_in_changes_between_members_as_percent_of_their_mean_size": 15.8}, "RPBE against r²SCAN": {"on_each_member's_sign": {"agree": 4, "disagree": 0}, "on_each_pair's_order": {"agree": 6, "disagree": 0}, "mean_difference": 0.127, "mean_absolute_difference_as_percent_of_the_mean_size": 4.2, "mean_absolute_difference_in_changes_between_members_as_percent_of_their_mean_size": 16.3}}}, {"quantity": "shift from free Co(CO)3(NO)'s O bonded to C, in eV", "methods_and_checks": ["Plane-wave PAW DFT in VASP 6.6.1, as the difference of total energies with and without a core hole, corrected on a surface for the hole's periodic images. Each functional takes the same structure, which r²SCAN+rVV10 in our DFT code relaxed, mostly from a learned potential's proposal. Each element's binding energies are tied to one measured line, so the functionals' agreement on their size shows little, and it's their changes between members that test them. The runs have a frozen core, and on our test molecules r²SCAN's 2p shifts of Al, Si, P and S were on average 6 to 7% larger than all-electron PySCF's, by up to 0.6 eV, and some metals' were off by as large a share or more. A small shift whose initial- and final-state parts nearly cancel can be off by a larger one. A member with unlike atoms of an element gives the sort that its note names. Unless the quantity names an element, that atom can be of another element from one member to the next, as the one that binds comes first. Outside metals each face has its own zero, its vacuum level, so a change of binding energy between faces includes that of their potentials, and spectra wouldn't show it as it stands. Members can differ in their site and coverage, and their own records have the known errors."], "members": [{"member": "bare Cu(111)", "note": "1s of O in Co(CO)3(NO), bonded to C; counted from free Co(CO)3(NO)'s O bonded to C; its sort is unchecked against measurements", "r²SCAN": -2.88, "RPBE": -2.94, "PBEsol": -2.78}, {"member": "bare Ru(0001)", "note": "1s of O in Co(CO)3(NO), bonded to C, and to Ru of the surface; counted from free Co(CO)3(NO)'s O bonded to C; its own record has a doubt; its sort is unchecked against measurements", "r²SCAN": -4.02, "RPBE": -3.96, "PBEsol": -3.75}, {"member": "Ru(0001), with a quarter layer of O in hcp hollows (2×2)", "note": "1s of O in Co(CO)3(NO), bonded to C, and to Ru of the surface; counted from free Co(CO)3(NO)'s O bonded to C; its sort is unchecked against measurements", "r²SCAN": -3.91, "RPBE": -3.85, "PBEsol": -3.65}, {"member": "bare Mo(110)", "note": "1s of O in Co(CO)3(NO), bonded to C, and to 2 Mo of the surface; counted from free Co(CO)3(NO)'s O bonded to C; its sort is unchecked against measurements", "r²SCAN": -4.14, "RPBE": -4.05, "PBEsol": -3.81}, {"member": "hydroxylated monoclinic HfO₂(-111), with 2.3 terminal OH and 2.3 bridging OH per nm²", "note": "1s of O in Co(CO)3(NO), bonded to C, and to Hf of the surface; the mean of 1 at -3.50 and 1 at -1.66 in r²SCAN; counted from free Co(CO)3(NO)'s O bonded to C; its sort is unchecked against measurements", "r²SCAN": -2.58, "HSE06": -2.56, "PBEsol": -2.61}], "agreement": {"margin": 0.1, "all methods": {"on_each_member's_sign": {"agree": 5, "disagree": 0}, "on_each_pair's_order": {"agree": 8, "disagree": 0, "too_close_to_tell": 2}}, "PBEsol against r²SCAN": {"on_each_member's_sign": {"agree": 5, "disagree": 0}, "on_each_pair's_order": {"agree": 8, "disagree": 0, "too_close_to_tell": 2}, "mean_difference": 0.186, "mean_absolute_difference_as_percent_of_the_mean_size": 5.6, "mean_absolute_difference_in_changes_between_members_as_percent_of_their_mean_size": 20.9}, "RPBE against r²SCAN": {"on_each_member's_sign": {"agree": 4, "disagree": 0}, "on_each_pair's_order": {"agree": 5, "disagree": 0, "too_close_to_tell": 1}, "mean_difference": 0.0375, "mean_absolute_difference_as_percent_of_the_mean_size": 1.8, "mean_absolute_difference_in_changes_between_members_as_percent_of_their_mean_size": 11.6}}}, {"quantity": "shift from the substrate's own line, of a surface atom that the species has changed, in eV", "methods_and_checks": ["Plane-wave PAW DFT in VASP 6.6.1, as the difference of total energies with and without a core hole, corrected on a surface for the hole's periodic images. Each functional takes the same structure, which r²SCAN+rVV10 in our DFT code relaxed, mostly from a learned potential's proposal. Each element's binding energies are tied to one measured line, so the functionals' agreement on their size shows little, and it's their changes between members that test them. The runs have a frozen core, and on our test molecules r²SCAN's 2p shifts of Al, Si, P and S were on average 6 to 7% larger than all-electron PySCF's, by up to 0.6 eV, and some metals' were off by as large a share or more. A small shift whose initial- and final-state parts nearly cancel can be off by a larger one. A member with unlike atoms of an element gives the sort that its note names. Unless the quantity names an element, that atom can be of another element from one member to the next, as the one that binds comes first. Outside metals each face has its own zero, its vacuum level, so a change of binding energy between faces includes that of their potentials, and spectra wouldn't show it as it stands. Members can differ in their site and coverage, and their own records have the known errors."], "members": [{"member": "bare Cu(111)", "note": "2p3/2 of surface Cu bonded to 9 Cu, and to N of the species; its sort is unchecked against measurements", "r²SCAN": -0.15, "RPBE": -0.13, "PBEsol": -0.12}, {"member": "bare Ru(0001)", "note": "3d5/2 of surface Ru bonded to 9 Ru, and to N, Co and C of the species; its own record has a doubt; its sort is unchecked against measurements", "r²SCAN": -0.13, "RPBE": -0.11, "PBEsol": -0.1}, {"member": "Ru(0001), with a quarter layer of O in hcp hollows (2×2)", "note": "3d5/2 of surface Ru bonded to 9 Ru, and to C and O of the species; its sort is unchecked against measurements", "r²SCAN": -0.2, "RPBE": -0.19, "PBEsol": -0.17}, {"member": "bare Mo(110)", "note": "3d5/2 of surface Mo bonded to 10 Mo, and to O and N of the species; its sort is unchecked against measurements", "r²SCAN": 0.05, "RPBE": 0.03, "PBEsol": 0.03}, {"member": "hydroxylated monoclinic HfO₂(-111), with 2.3 terminal OH and 2.3 bridging OH per nm²", "note": "4f7/2 of surface Hf bonded to 6 O, and to O of the species; its sort is unchecked against measurements", "r²SCAN": 0.18, "HSE06": 0.22, "PBEsol": 0.15}], "agreement": {"margin": 0.1, "all methods": {"on_each_member's_sign": {"agree": 3, "disagree": 0, "too_close_to_tell": 2}, "on_each_pair's_order": {"agree": 7, "disagree": 0, "too_close_to_tell": 3}}, "PBEsol against r²SCAN": {"on_each_member's_sign": {"agree": 3, "disagree": 0, "too_close_to_tell": 2}, "on_each_pair's_order": {"agree": 7, "disagree": 0, "too_close_to_tell": 3}, "mean_difference": 0.008, "mean_absolute_difference_as_percent_of_the_mean_size": 19.7, "mean_absolute_difference_in_changes_between_members_as_percent_of_their_mean_size": 17.7}, "RPBE against r²SCAN": {"on_each_member's_sign": {"agree": 3, "disagree": 0, "too_close_to_tell": 1}, "on_each_pair's_order": {"agree": 3, "disagree": 0, "too_close_to_tell": 3}, "mean_difference": 0.0075, "mean_absolute_difference_as_percent_of_the_mean_size": 13.2, "mean_absolute_difference_in_changes_between_members_as_percent_of_their_mean_size": 16.9}}}]}